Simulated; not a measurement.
{"formula": "Cs2Ni3InF12", "space_group": "R-3m", "property": "magnetic ground state among collinear orders", "method": {"name": "r²SCAN+U (U = 2.4 eV on Ni)", "program": "dft", "known_error": "On oxides and halides with a U in our tests, it told rightly whether a magnet has a net moment or is an antiferromagnet in 158 of 184, missed measured ordered moments by 0.3 μB on average, and gave an order to 10 of 11 that really have none. Its competing phases and elements may have used any of our builds. Put on one zero, their energies agreed within 0.13 meV per atom in nine of ten, but about one magnetic run in fifty ended in another state."}, "notes": ["The moments are spins alone, and a site's is that within a sphere whose radius is about 0.4 of its atom's shortest bond.", "A label such as F2 counts that element's sites, in the structure's order."], "caution": "Some of these results are doubtful; see the notes after them.", "structure": {"cell": {"a": 7.237, "c": 18.59}, "sites": [["Cs", "6c", 0, 0, 0.3852], ["Ni", "9d", 0.5, 0, 0.5], ["In", "3a", 0, 0, 0], ["F", "18h", 0.1286, 0.8714, 0.1813], ["F", "18h", 0.1399, 0.8601, 0.94]], "relaxed_in": "r²SCAN+U (U = 2.4 eV on Ni)", "starting_structure": "a calculated one from the Alexandria database"}, "values": {"magnetic_order": "antiferromagnetic", "kind_of_order_is_decided_in_this_method": false, "net_moment_μB_per_formula_unit": 0.0, "site_moments_μB": {"Ni": [1.53, -1.53], "F2": [0.03, -0.03]}, "list_of_orders": [{"order": "the ground state's order (spins opposed in none of the Ni–Ni pairs at 3.62 Å and all at 6.54 Å)", "energy_meV_per_magnetic_atom": -0.5}, {"order": "parallel spins", "energy_meV_per_magnetic_atom": 0}, {"order": "spins opposed in 1/3 of the Ni–Ni pairs at 3.62 Å and 5/6 at 6.54 Å", "energy_meV_per_magnetic_atom": 33}, {"order": "spins opposed in 1/3 of the Ni–Ni pairs at 3.62 Å and 2/3 at 6.54 Å", "energy_meV_per_magnetic_atom": 33}]}, "ground_state": {"method": "r²SCAN+U", "program": "dft", "energy_above_hull_meV_per_atom": 0}, "notes_on_the_results": {"notes": ["By their coarse meshes of k-points, the list's energies can be several meV off.", "The magnetic order is undecided, since the lowest states are too close to rank with confidence. One of them has a net moment of 5.0 μB per formula unit, and the values are for another. Spins are parallel out to 6.27 Å, and opposed in all of the Ni–Ni pairs at 6.54 Å and in none at 7.24 Å. The spins form alternating (001) layers, 6.2 Å apart. The pairs that F bridges at over 140° are Ni–F–Ni at 3.62 Å (142°), all parallel.", "This is the lowest state found from nine collinear starts. The list's distances and energies, per Ni, are from rougher runs with fewer k-points, on the structure relaxed from parallel spins. With the full k-points, and relaxed only where that promised a gain, this state lies 0.5 meV per Ni below parallel spins. Relaxing this order promised next to no gain, so its structure is the one to which the parallel start relaxed. The list leaves out further states, from +65 up.", "The electrons with a U may settle in several states, and this is the lowest that a search found in this cell.", "The crystal comes out as a metal with its U, which suits insulators: a U favours moments, and an order of charges or orbitals that would open a gap can be missed."]}}